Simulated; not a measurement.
{"material": "amorphous SiO₂/largely crystalline HfO₂ with an oxide layer of Ra", "family": "dipole layers between amorphous silica and largely crystalline hafnia", "design": {"dopant": "Ra", "codopant": null, "share": 50}, "added_cations_1e14_per_cm2": {"Ra": 7.26}, "method": "Learned potentials made this structure. NEP89 quenched the two films, and PET-MAD relaxed them, and then, with every mass set to 25 u, melted the middle of the stack at 5000 K, held it at 3200 K for 4.5 ps, cooled it to 1400 K in 9 ps and then to 100 K, and relaxed it. r²SCAN at 500 eV (PAW, Γ point, dipole correction) then relaxed it for up to 12 steps, towards 0.12 eV/Å. Atoms tagged 0 stayed where the potentials put them, and those tagged 2 moved as one body. The undoped stacks' and crystalline oxides' values were calculated beforehand in the DFT code, with the same PAW files. A threshold shift is the vacuum step of a blank, which is the same stack with a layer of HfO₂, less this stack's.", "check_against_measurements": "This method missed its check: for six elements, differences between mean shifts were 0.32 V off, where 0.25 was allowed and predicting no change gives 0.44. That supports a large change's direction, and not its size. The other quantities are unchecked. No measured shift was compared for Ra.", "limits": "There is no silicon channel, gate metal or fixed charge, and the layer was put at the interface by hand. The potentials have no explicit long-range electrostatics. PET-MAD's energies favour large dipoles more than r²SCAN's do, so it probably exaggerates differences between layers. The slab's free faces can set its gap. The melt's height is fixed by an assumed volume for each oxide, which the added thickness mostly repeats.", "note": "This is one small glass. Its step scatters from glass to glass by 0.6 to 1.2 V, depending on the layer, so only the mean of many is a prediction. A state's shares are as the DFT code divides it among the atoms, and another division would give other shares.", "zero_of_the_shifts": "The blank only adds HfO₂ to HfO₂, which should shift nothing, yet its vacuum step lies 0.26 ± 0.05 V from that of the stack with no layer, for an unknown cause. So the zero of these shifts is unsure by about that much, and those from the blank were mostly more negative than the measured ones.", "threshold_shift_of_all_cells_V": {"mean": -1.057, "standard_error": 0.083, "cells": 127, "mean_from_the_stack_with_no_layer": -0.793}, "r2SCAN": {"vacuum_step_hafnia_less_silica_eV": -0.253, "slab_gap_eV": 3.598, "highest_filled_state_shares": {"O": 0.93, "Si": 0.0, "Hf": 0.04, "Ra": 0.03}, "lowest_empty_state_shares": {"O": 0.66, "Si": 0.17, "Hf": 0.02, "Ra": 0.15}, "threshold_shift_V": -0.746, "largest_force_left_eV_per_angstrom": 0.158, "dopants": {"Ra": {"effective_coordination_number": 6.56, "oxygen_bond_angstrom": 2.81, "share_of_its_oxygens_on_Si": 0.38, "share_of_its_oxygens_on_Hf": 0.69}}, "Si_O_Si_bridges": 44, "oxygens_on_one_Si": 8, "O_O_bonds": 0}, "structure_from_the_learned_potentials": {"cell_angstrom": [10.5, 10.5, 30.0], "elements": "O O Si Si Si Si O Si O O O Si O O O O O O O O Si Si Si Si O O O O O O O Si O O O O O O Si O Si O O O Si Si Si Si O O Si Si Si O O O Si O O O O O O Si Si Si O O O O O O Hf O O O Hf O Hf O O Hf Hf O Hf O O O O Hf O Hf Hf O O O O O O O O O O O O O O O O Hf O O Hf Hf O Hf O O O O Hf Hf Hf O Hf Hf Hf Hf O O O O O O Hf O O O O Hf Hf O O Hf O Ra Ra O Ra Ra O O Ra O Ra O Ra O Ra O", "tags": "0100001111100111010100100100001000100110110110111110111110110001001100001121112222212221222111221122212121111112122221121212122112112221121121211111111111111111", "positions_angstrom": [[1.488, 1.186, 6.92], [3.613, 1.067, 10.275], [5.208, 3.607, 6.264], [2.001, 6.512, 8.485], [0.108, 1.765, 7.614], [2.524, 10.424, 6.694], [0.27, 3.496, 11.07], [9.058, 10.224, 11.963], [3.711, 1.074, 12.975], [2.503, 9.561, 11.677], [6.083, 3.481, 12.76], [10.142, 4.735, 7.914], [2.964, 9.984, 8.213], [6.24, 8.549, 12.792], [5.372, 9.685, 9.888], [8.578, 10.144, 13.499], [0.076, 7.246, 5.12], [1.973, 4.47, 16.427], [6.92, 10.474, 6.132], [4.459, 7.276, 11.532], [5.449, 0.636, 6.466], [6.545, 5.991, 6.405], [3.523, 6.221, 10.783], [3.738, 6.014, 6.129], [5.057, 3.62, 7.88], [6.564, 4.033, 10.121], [7.717, 6.801, 5.649], [5.443, 2.107, 5.787], [2.614, 6.814, 5.296], [1.752, 9.341, 5.762], [2.418, 7.057, 9.926], [5.653, 4.68, 8.943], [9.348, 0.839, 7.105], [1.266, 7.563, 7.488], [6.895, 7.733, 10.243], [9.539, 5.99, 7.093], [3.376, 6.123, 7.714], [2.578, 5.42, 11.868], [9.662, 4.646, 10.807], [9.103, 8.836, 6.235], [6.109, 7.454, 11.667], [0.23, 1.611, 9.233], [10.342, 3.314, 7.134], [9.464, 1.287, 11.626], [6.819, 4.41, 11.713], [9.23, 7.217, 6.049], [2.886, 0.655, 11.701], [1.156, 0.214, 15.287], [4.41, 5.223, 9.898], [9.214, 4.568, 9.255], [0.223, 1.919, 10.813], [4.172, 0.146, 9.091], [1.084, 5.936, 12.458], [8.462, 4.257, 11.82], [10.435, 5.988, 11.289], [1.406, 7.472, 12.886], [1.227, 9.03, 12.54], [7.96, 9.428, 8.329], [1.482, 1.43, 11.661], [7.862, 10.036, 10.87], [6.523, 4.466, 5.838], [3.907, 4.44, 5.701], [3.986, 0.092, 5.946], [6.993, 9.264, 9.692], [1.427, 7.761, 5.872], [8.323, 10.082, 6.903], [6.558, 5.958, 12.091], [0.734, 5.038, 13.708], [5.176, 6.732, 5.938], [1.083, 5.178, 8.525], [6.45, 5.825, 8.056], [5.37, 0.556, 8.086], [4.066, 4.378, 20.563], [6.992, 8.162, 19.516], [7.532, 4.218, 23.058], [0.516, 5.663, 18.966], [8.16, 10.261, 15.549], [2.871, 2.787, 20.297], [7.533, 7.998, 24.436], [0.538, 6.752, 22.855], [4.033, 4.223, 23.067], [5.784, 5.334, 23.341], [4.031, 8.001, 24.442], [6.366, 9.327, 15.804], [5.783, 0.09, 23.349], [0.533, 4.222, 23.067], [9.283, 1.452, 24.829], [5.798, 5.588, 21.114], [2.282, 1.457, 24.837], [4.033, 2.753, 24.46], [5.783, 1.454, 24.827], [2.636, 9.042, 18.032], [8.867, 9.576, 19.298], [0.231, 2.69, 19.763], [2.283, 9.15, 24.873], [2.283, 3.902, 24.88], [4.417, 8.07, 17.775], [7.495, 0.495, 19.097], [9.279, 3.898, 24.878], [0.536, 9.476, 23.057], [4.025, 1.504, 22.874], [1.974, 8.034, 19.657], [2.281, 6.707, 24.82], [5.693, 0.159, 21.247], [7.531, 1.5, 22.872], [9.429, 5.434, 21.172], [7.977, 3.163, 19.871], [4.089, 4.982, 18.684], [6.983, 6.523, 16.577], [3.133, 5.85, 17.078], [1.384, 1.78, 14.967], [4.021, 6.752, 22.856], [0.492, 1.04, 20.716], [0.535, 8.0, 24.442], [5.785, 9.146, 24.868], [2.283, 0.096, 23.354], [7.533, 9.472, 23.05], [8.028, 5.665, 18.928], [9.473, 7.905, 20.364], [4.031, 9.477, 23.057], [7.225, 1.599, 20.699], [0.533, 2.753, 24.461], [3.984, 1.159, 20.64], [9.284, 6.702, 24.809], [9.528, 4.221, 19.207], [9.283, 5.333, 23.341], [2.282, 5.34, 23.346], [7.761, 6.572, 20.606], [9.134, 0.361, 21.176], [5.786, 3.899, 24.879], [1.998, 7.489, 16.804], [2.261, 0.217, 21.282], [5.781, 6.705, 24.807], [0.535, 1.504, 22.874], [7.533, 2.751, 24.457], [2.421, 5.518, 21.194], [0.238, 10.35, 19.1], [9.282, 9.143, 24.867], [3.596, 0.112, 18.968], [6.514, 8.124, 17.431], [9.284, 0.09, 23.35], [8.481, 8.994, 17.355], [7.531, 6.746, 22.853], [0.728, 6.724, 20.603], [7.54, 1.544, 15.411], [1.895, 2.335, 17.742], [3.209, 3.701, 13.999], [5.414, 2.692, 20.488], [6.596, 4.027, 17.379], [4.51, 8.102, 20.688], [4.278, 5.707, 15.548], [9.363, 3.965, 17.216], [4.301, 8.12, 14.479], [1.318, 9.741, 13.976], [10.013, 6.608, 16.579], [10.351, 9.284, 11.723], [9.609, 3.044, 14.558], [10.154, 0.018, 15.848], [6.195, 0.937, 12.803], [2.239, 10.244, 16.416]]}, "structure_after_r2SCAN": {"cell_angstrom": [10.5, 10.5, 30.0], "elements": "O O Si Si Si Si O Si O O O Si O O O O O O O O Si Si Si Si O O O O O O O Si O O O O O O Si O Si O O O Si Si Si Si O O Si Si Si O O O Si O O O O O O Si Si Si O O O O O O Hf O O O Hf O Hf O O Hf Hf O Hf O O O O Hf O Hf Hf O O O O O O O O O O O O O O O O Hf O O Hf Hf O Hf O O O O Hf Hf Hf O Hf Hf Hf Hf O O O O O O Hf O O O O Hf Hf O O Hf O Ra Ra O Ra Ra O O Ra O Ra O Ra O Ra O", "tags": "0100001111100111010100100100001000100110110110111110111110110001001100001121112222212221222111221122212121111112122221121212122112112221121121211111111111111111", "positions_angstrom": [[1.488, 1.186, 6.92], [3.655, 1.132, 10.222], [5.208, 3.607, 6.264], [2.001, 6.512, 8.485], [0.108, 1.765, 7.614], [2.524, 10.424, 6.694], [0.279, 3.487, 11.018], [9.126, 10.167, 11.873], [3.831, 0.944, 12.915], [2.539, 9.57, 11.502], [6.002, 3.505, 12.651], [10.142, 4.735, 7.914], [2.964, 9.984, 8.213], [6.27, 8.618, 12.694], [5.36, 9.685, 9.874], [8.704, 10.027, 13.409], [0.076, 7.246, 5.12], [2.39, 4.54, 16.206], [6.92, 10.474, 6.132], [4.48, 7.215, 11.564], [5.449, 0.636, 6.466], [6.545, 5.991, 6.405], [3.527, 6.214, 10.776], [3.738, 6.014, 6.129], [5.057, 3.62, 7.88], [6.593, 4.041, 10.078], [7.717, 6.801, 5.649], [5.443, 2.107, 5.787], [2.614, 6.814, 5.296], [1.752, 9.341, 5.762], [2.453, 7.083, 9.896], [5.653, 4.68, 8.943], [9.348, 0.839, 7.105], [1.266, 7.563, 7.488], [6.873, 7.729, 10.193], [9.539, 5.99, 7.093], [3.376, 6.123, 7.714], [2.538, 5.367, 11.764], [9.65, 4.617, 10.793], [9.103, 8.836, 6.235], [6.13, 7.455, 11.657], [0.254, 1.588, 9.216], [10.342, 3.314, 7.134], [9.535, 1.248, 11.606], [6.832, 4.419, 11.678], [9.23, 7.217, 6.049], [2.961, 0.65, 11.649], [1.338, 0.234, 15.138], [4.41, 5.227, 9.868], [9.202, 4.563, 9.233], [0.284, 1.908, 10.802], [4.172, 0.146, 9.091], [1.087, 5.931, 12.39], [8.463, 4.177, 11.795], [10.407, 5.976, 11.244], [1.465, 7.473, 12.743], [1.281, 9.021, 12.378], [7.96, 9.428, 8.329], [1.577, 1.474, 11.622], [7.885, 10.053, 10.818], [6.523, 4.466, 5.838], [3.907, 4.44, 5.701], [3.986, 0.092, 5.946], [6.98, 9.261, 9.692], [1.427, 7.761, 5.872], [8.323, 10.082, 6.903], [6.687, 5.984, 12.018], [0.719, 5.083, 13.663], [5.176, 6.732, 5.938], [1.083, 5.178, 8.525], [6.45, 5.825, 8.056], [5.37, 0.556, 8.086], [4.584, 4.048, 20.194], [7.505, 7.785, 19.184], [8.058, 3.816, 22.728], [1.029, 5.228, 18.714], [8.375, 10.121, 15.457], [3.384, 2.46, 20.093], [8.058, 7.597, 24.107], [1.063, 6.35, 22.526], [4.558, 3.822, 22.738], [6.309, 4.933, 23.011], [4.556, 7.6, 24.113], [6.656, 9.091, 15.647], [6.308, -0.311, 23.02], [1.058, 3.821, 22.737], [9.808, 1.051, 24.5], [6.321, 5.193, 20.797], [2.807, 1.056, 24.507], [4.558, 2.352, 24.131], [6.308, 1.053, 24.497], [2.673, 8.945, 17.921], [9.309, 9.102, 18.919], [0.766, 2.206, 19.424], [2.808, 8.748, 24.544], [2.808, 3.501, 24.55], [4.763, 7.738, 17.564], [8.045, 0.124, 18.728], [9.804, 3.496, 24.549], [1.061, 9.075, 22.727], [4.55, 1.103, 22.544], [2.419, 7.685, 19.506], [2.807, 6.306, 24.491], [6.193, -0.21, 20.921], [8.057, 1.098, 22.542], [9.926, 5.038, 20.896], [8.539, 2.776, 19.727], [4.53, 4.621, 18.323], [7.323, 6.112, 16.384], [3.616, 5.901, 16.856], [1.699, 1.762, 14.807], [4.546, 6.351, 22.527], [1.015, 0.579, 20.374], [1.06, 7.598, 24.112], [6.31, 8.744, 24.539], [2.808, -0.306, 23.025], [8.058, 9.071, 22.721], [8.56, 5.228, 18.648], [9.962, 7.495, 20.042], [4.556, 9.075, 22.728], [7.743, 1.175, 20.362], [1.058, 2.351, 24.132], [4.494, 0.83, 20.294], [9.809, 6.301, 24.479], [10.06, 3.792, 18.951], [9.808, 4.932, 23.011], [2.808, 4.938, 23.016], [8.265, 6.168, 20.275], [9.664, -0.079, 20.822], [6.311, 3.498, 24.55], [2.27, 7.428, 16.662], [2.795, -0.192, 20.963], [6.306, 6.304, 24.478], [1.06, 1.103, 22.545], [8.058, 2.349, 24.128], [2.949, 5.151, 20.879], [0.847, 9.806, 18.738], [9.807, 8.742, 24.537], [4.002, -0.132, 18.619], [6.831, 7.739, 17.131], [9.81, -0.312, 23.02], [8.905, 8.63, 17.007], [8.056, 6.345, 22.524], [1.226, 6.311, 20.312], [7.626, 1.382, 15.341], [2.491, 2.346, 17.442], [3.414, 3.785, 13.861], [5.947, 2.296, 19.984], [7.039, 3.558, 17.255], [4.956, 7.752, 20.332], [4.481, 5.937, 15.17], [9.873, 3.484, 17.018], [4.245, 8.443, 14.436], [1.358, 9.772, 13.793], [10.428, 6.14, 16.279], [10.408, 9.246, 11.534], [9.829, 2.828, 14.431], [10.315, 0.198, 15.672], [6.339, 0.936, 12.824], [2.405, 10.147, 16.213]]}, "run_times": ["melt and quench of 2 cells with the learned potential PET-MAD, 64 runs (160 atoms): 1,939 to 7,159 s each on 4 vCPUs (AMD EPYC, Intel Xeon).", "r²SCAN relaxation, 127 runs (160 atoms): 325 to 2,593 s each on 16 vCPUs (AMD EPYC, Intel Xeon).", "HSE06 single point, 4 runs (160 atoms): 514 to 801 s each on 16 vCPUs (AMD EPYC, Intel Xeon)."]}